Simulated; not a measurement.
{"title": "Si₂H₆(g) + Cl* → SiH₃* + SiH₃Cl(g), at a surface Si atom on Cl-covered Si(110)", "sort": "exchange with a surface group", "process": "epitaxy on Si from the vapour, or its doping, pretreatment or contamination", "equation": "Si₂H₆(g) + Cl* → SiH₃* + SiH₃Cl(g)", "surface": "Cl-covered Si(110): unreconstructed. Each dangling bond bears Cl. That layer is crowded, so taking an atom from it also relieves strain. The site is a surface Si atom. In the equation, * marks a group on the surface.", "molecules": ["disilane"], "series": [{"series": "exchange with a surface group, as the reaction changes (crystal: Si; face: (110); cover of the other sites: Cl; at a surface Si atom)", "what_changes": "the reaction", "here": "Si₂H₆(g) + Cl* → SiH₃* + SiH₃Cl(g)"}, {"series": "exchange with a surface group, as the face changes (reaction: Si₂H₆(g) + Cl* → SiH₃* + SiH₃Cl(g); crystal: Si; cover of the other sites: Cl)", "what_changes": "the face", "here": "(110), at a surface Si atom"}, {"series": "exchange with a surface group, as the crystal changes (reaction: Si₂H₆(g) + Cl* → SiH₃* + SiH₃Cl(g); face: (110); cover of the other sites: Cl)", "what_changes": "the crystal", "here": "Si, at a surface Si atom"}], "method": {"slab": "The slab has 5 atomic layers, and was built at the bulk's r²SCAN+rVV10 lattice constants. Its lowest layer is held, as is the underside's ending of H. The top's reconstruction and cover were chosen, and weren't tested against others. For this record DFT relaxed all but the 24 held atoms of the slab's 84 (Si₆₀H₁₂Cl₁₂), in a periodic cell of 11.53 by 10.87 Å at 90° (1.25 nm²) that is 27.5 Å high.", "dft": "Plane-wave PAW DFT in our DFT code, with a cutoff of 510 eV (around which the plane waves fade out), a 2×2 mesh of k-points shifted from Γ by 0.5 and 0.5 of a step, Gaussian smearing of 0.02 eV and a dipole correction. Each gas is one molecule in a box, at the same cutoff. Structures were converged on r²SCAN+rVV10's own forces, to 0.03 eV/Å unless a doubt says otherwise, by our optimiser, in which a learned potential only chooses the next point. Each energy is then a single point with a search for lower electronic states, magnetic ones included. The values in HSE06-D3(BJ), rev-vdW-DF2, RPBE and ωB97M-V are such single points on r²SCAN+rVV10's structures, and not those methods' own minima or saddles. RPBE has no dispersion term, so can put a state that dispersion binds, as it does a large adsorbed molecule, far too high.", "search": "Paths were searched with the potential PET-MAD (PET-MAD-S 1.6, learned from r²SCAN without spin), with D3(BJ) added. From 1 choice of reacting atoms it relaxed 293 poses with the bonds half made, tried to climb from 15 of them to saddles, and drove the bonds from 78 other starts, and found 4 paths, repeats included. One of the lowest paths was then tried in DFT. A path, or another reaction altogether, may exist.", "zero_point_terms": "They are harmonic, from the vibrations of 13 atoms at and around the reacting bonds, with all the others held. Each is for r²SCAN+rVV10's own states, and needn't suit a method whose value is between others.", "warnings": "The optimiser's points go through the program's interface for dynamics, which can warn of a trajectory's energy whenever the search jumps to an unrelated structure. A real change of electronic state at a given structure shows against its single point, and is then listed as a doubt."}, "known_errors": ["This sort of step hasn't been checked against measurements. Where 17 of our saddles' energies from the gas were set against experiments, mostly for small molecules on silicon and metals, r²SCAN+rVV10 was off by 0.38 eV on average (70% of their mean size), and too low in 16. On the same structures the error was 0.30 eV (55%) in rev-vdW-DF2, 0.28 eV (51%) in RPBE.", "In 94 random steps of this kind, a second search with two to four times the tries found a path more than 0.1 eV lower, or one with no barrier, in 6, where barriers averaged 1.0 eV. Six slower ones hadn't ended, and neither search can find a mechanism that wasn't among its routes.", "On our structures, mostly of non-metals, VASP's single points repeated 133 of r²SCAN+rVV10's barriers to 0.008 eV on average (1% of their mean size), and 159 reaction energies to 0.012 eV (1%). A finer k-mesh moved such values by under 0.01 eV on average (under 1%), and by 0.17 eV at most.", "Energies are electronic ones, extrapolated to no smearing, with no zero-point, thermal or entropy terms and no spin–orbit coupling. They hold for this slab and coverage, and the slab's size wasn't varied for this case."], "reacting_bonds": {"where_the_product's_search_began": "the two bonds swap partners", "bonds_to_form": ["Si85–Si5", "Si86–Cl83"], "bonds_to_break": ["Si85–Si86", "Si5–Cl83"]}, "outcome": "No path for this step was found, so the barrier is unknown. One search ended thus: “The search hadn't ended after 540 DFT calculations.” The product is the lowest that a separate search with the potential found, relaxed by DFT.", "values": [{"quantity": "barrier", "definition": "No path was found.", "eV": null}, {"quantity": "adsorption energy", "definition": "The energy of the adsorbed complex less that of the reactants apart. It's negative where the gas binds, before it reacts. Only places near the reacting sites were searched.", "eV": {"r²SCAN+rVV10": -0.24, "HSE06-D3(BJ)": -0.3, "rev-vdW-DF2": -0.27, "RPBE": 0.17, "ωB97M-V": -0.31}, "agreement": "The slab's 4 methods with dispersion agree on the sign, and span 0.07 eV, or 29% of r²SCAN+rVV10's value. RPBE, without dispersion, has the opposite sign to r²SCAN+rVV10.", "zero_point_term_to_add_eV": {"r²SCAN+rVV10": 0.01}}, {"quantity": "reaction energy", "definition": "The energy of the products apart less that of the reactants apart. It's negative where the step releases energy.", "eV": {"r²SCAN+rVV10": -0.25, "HSE06-D3(BJ)": -0.25, "rev-vdW-DF2": -0.28, "RPBE": 0.0, "ωB97M-V": -0.37}, "agreement": "The slab's 4 methods with dispersion agree on the sign, and span 0.12 eV, or 48% of r²SCAN+rVV10's value.", "zero_point_term_to_add_eV": {"r²SCAN+rVV10": 0.05}}], "states": {"about": "All of these are r²SCAN+rVV10's, unless a key names another method. An atom's number is its place in the cell, and a bonded neighbour is any atom within about 1.3 times the sum of the covalent radii, which at a saddle can be a mere contact. Energies count from the surface before the step, with any arriving gas far away. Stiff vibrations are the harmonic ones above 1300 cm⁻¹, of the atoms around the reacting bonds alone. Bader's charges are left out where their basins were doubtful, and on a slab with covalent bonds between like atoms, where their signs can mislead. Löwdin's are on another scale, and are too positive by the electrons that their orbitals miss, as their mean shows. A slab's gap and edges are those of the whole thin slab at its k-points, surface states and underside included, so they aren't the material's own. Those points omit Γ, so they can overstate even the slab's gap, and serve only to compare states. Where a molecule has no bound empty level, its LUMO is a state of its box. The dipole is the whole cell's, and is positive where its positive end is on top.", "in_order": [{"state": "the surface before the step", "is": "a minimum", "lengths_Å": {"Si5–Cl83": 2.05}, "bonded_neighbours_Å": {"Si5": "Cl83 2.05, Si3 2.32, Si2 2.32, Si17 2.34", "Cl83": "Si5 2.05"}, "loewdin_charges_e": {"Si5": 0.34, "Cl83": -0.18, "mean of all atoms": 0.05}, "gap_eV": {"r²SCAN+rVV10": 2.05, "HSE06-D3(BJ)": 2.49}, "band_edges_from_the_vacuum_eV": {"r²SCAN+rVV10": {"highest_filled": -6.44, "lowest_empty": -4.39}, "HSE06-D3(BJ)": {"highest_filled": -6.77, "lowest_empty": -4.28}}, "dipole_e_Å": -0.85}, {"state": "the arriving gas", "is": "a molecule of Si₂H₆", "lengths_Å": {"Si85–Si86": 2.34}, "stiff_vibrations_per_cm": [2209, 2214, 2215, 2216, 2224, 2225], "bonded_neighbours_Å": {"Si85": "H90 1.48, H91 1.48, H92 1.48, Si86 2.34", "Si86": "H89 1.48, H88 1.48, H87 1.48, Si85 2.34"}, "loewdin_charges_e": {"Si85": 0.4, "Si86": 0.4, "mean of all atoms": 0.05}, "homo_lumo_gap_eV": {"r²SCAN+rVV10": 7.19, "HSE06-D3(BJ)": 7.45}}, {"state": "the adsorbed complex", "is": "a minimum off the path, the lowest that was found with the gas whole, which may lie at another site", "energy_eV": -0.24, "lengths_Å": {"Si85–Si86": 2.34, "Si85–Cl84": 3.69, "Si86–Cl84": 3.92}, "stiff_vibrations_per_cm": [2203, 2208, 2212, 2213, 2225, 2228], "bonded_neighbours_Å": {"Cl84": "Si2 2.05", "Si85": "H91 1.48, H90 1.49, H92 1.49, Si86 2.34", "Si86": "H88 1.48, H89 1.49, H87 1.49, Si85 2.34"}, "loewdin_charges_e": {"Cl84": -0.18, "Si85": 0.38, "Si86": 0.39, "mean of all atoms": 0.05}, "gap_eV": {"r²SCAN+rVV10": 2.05, "HSE06-D3(BJ)": 2.49}, "dipole_e_Å": -0.88}, {"state": "the surface after the step", "is": "a minimum", "lengths_Å": {"Si85–Si5": 2.4}, "stiff_vibrations_per_cm": [2255, 2289, 2301], "bonded_neighbours_Å": {"Si5": "Si2 2.33, Si3 2.34, Si17 2.38, Si85 2.40", "Si85": "H92 1.47, H91 1.47, H90 1.48, Si5 2.40"}, "loewdin_charges_e": {"Si5": -0.02, "Si85": 0.46, "mean of all atoms": 0.05}, "gap_eV": {"r²SCAN+rVV10": 2.03, "HSE06-D3(BJ)": 2.46}, "band_edges_from_the_vacuum_eV": {"r²SCAN+rVV10": {"highest_filled": -6.27, "lowest_empty": -4.25}, "HSE06-D3(BJ)": {"highest_filled": -6.58, "lowest_empty": -4.13}}, "dipole_e_Å": -0.74}, {"state": "the leaving gas", "is": "a molecule of SiH₃Cl", "lengths_Å": {"Si86–Cl83": 2.05}, "stiff_vibrations_per_cm": [2246, 2255, 2256], "bonded_neighbours_Å": {"Cl83": "Si86 2.05", "Si86": "H89 1.48, H88 1.48, H87 1.48, Cl83 2.05"}, "loewdin_charges_e": {"Cl83": -0.26, "Si86": 0.8, "mean of all atoms": 0.06}, "homo_lumo_gap_eV": {"r²SCAN+rVV10": 7.31, "HSE06-D3(BJ)": 7.87}}]}, "structures": {"about": "Positions in Å of the reacting groups and the atoms that hold them, with the vacuum along +z. The slab is periodic in its plane, so two bonded atoms may be printed a cell apart. The minima and saddles are r²SCAN+rVV10's.", "the surface before the step": "Si2 3.84 1.39 14.80; Si3 7.69 1.39 14.80; Si5 5.76 2.68 14.82; Si17 5.76 4.09 12.95; Cl83 5.76 3.45 16.72", "the surface after the step": "Si2 3.89 1.41 14.79; Si3 7.64 1.39 14.74; Si5 5.78 2.77 15.04; Si17 5.77 4.06 13.05; Si85 5.68 3.08 17.42; H90 6.36 1.88 17.95; H91 4.26 3.03 17.82; H92 6.31 4.28 17.98"}, "run_times": ["relaxations with the learned potential PET-MAD and D3(BJ) (84 atoms): 43 s on 8 vCPUs (AMD EPYC).", "search for the step's paths with the learned potential PET-MAD and D3(BJ), 2 runs (92 atoms): 3,620 to 12,363 s each on 16 vCPUs (AMD EPYC).", "search for the lowest product with the learned potential PET-MAD and D3(BJ) (92 atoms): 272 s on 16 vCPUs (AMD EPYC).", "r²SCAN+rVV10 relaxation in our DFT code, with the learned potential PET-MAD choosing the steps, 5 runs (84 to 92 atoms): 32 to 147 s each on 16 vCPUs (AMD EPYC, AMD EPYC 9755, Intel Xeon).", "r²SCAN+rVV10 single point in our DFT code, with a search for lower electronic states, 5 runs (84 to 92 atoms): 48 to 107 s each on 16 vCPUs (AMD EPYC).", "r²SCAN+rVV10 relaxation of a molecule in our DFT code, with the learned potential PET-MAD choosing the steps, 2 runs (5 to 8 atoms): 15 to 16 s each on 8 vCPUs (AMD EPYC).", "r²SCAN+rVV10 single point of a molecule in our DFT code, with a search for lower electronic states, 2 runs (5 to 8 atoms): 25 s each on 8 vCPUs (AMD EPYC).", "rev-vdW-DF2 single point of a molecule in our DFT code, with a search for lower electronic states, 2 runs (5 to 8 atoms): 11 to 15 s each on 8 vCPUs (AMD EPYC).", "RPBE single point of a molecule in our DFT code, with a search for lower electronic states, 2 runs (5 to 8 atoms): 6 to 9 s each on 8 vCPUs (AMD EPYC).", "HSE06-D3(BJ) single point of a molecule in our DFT code, with a search for lower electronic states, 2 runs (5 to 8 atoms): 13 to 16 s each on 8 vCPUs (AMD EPYC).", "ωB97M-V single point of a molecule in our DFT code, with a search for lower electronic states, 2 runs (5 to 8 atoms): 41 to 54 s each on 8 vCPUs (AMD EPYC).", "rev-vdW-DF2 single point in our DFT code, with a search for lower electronic states, 5 runs (84 to 92 atoms): 33 to 65 s each on 16 vCPUs (AMD EPYC, Intel Xeon).", "RPBE single point in our DFT code, with a search for lower electronic states, 5 runs (84 to 92 atoms): 33 to 67 s each on 16 vCPUs (AMD EPYC, Intel Xeon).", "HSE06-D3(BJ) single point in our DFT code, with a search for lower electronic states, 3 runs (84 to 87 atoms): 13 to 22 s each on one H200.", "ωB97M-V single point in our DFT code, with a search for lower electronic states, 3 runs (84 to 87 atoms): 35 to 48 s each on one H200.", "r²SCAN+rVV10 force constants by finite differences in our DFT code, 5 runs (84 to 92 atoms): 172 to 814 s each on 16 vCPUs (AMD EPYC, AMD EPYC 9755).", "r²SCAN+rVV10 force constants by finite differences in our DFT code, 2 runs (5 to 8 atoms): 64 to 80 s each on 8 vCPUs (AMD EPYC).", "r²SCAN+rVV10 search for saddles and their ends in our DFT code, with the learned potential PET-MAD choosing the steps (92 atoms): 6,741 s on 16 vCPUs (AMD EPYC).", "HSE06-D3(BJ) single point in our DFT code, with a search for lower electronic states, 2 runs (87 to 92 atoms): 488 to 1,420 s each on 16 vCPUs (Intel Xeon).", "ωB97M-V single point in our DFT code, with a search for lower electronic states, 2 runs (87 to 92 atoms): 1,795 to 1,875 s each on 16 vCPUs (Intel Xeon)."]}